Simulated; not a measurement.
{"formula": "Ag4HgCl8", "space_group": "P-1", "property": "magnetic ground state among collinear orders", "method": {"name": "r²SCAN+rVV10", "program": "dft", "known_error": "On oxides and halides that come out as metals without a U in our tests, it told rightly whether a magnet has a net moment or is an antiferromagnet in 25 of 44, and gave moments to 32 of 38 that have no magnetic order. Its competing phases and elements may have used any of our builds. Put on one zero, their energies agreed within 0.13 meV per atom in nine of ten, but about one magnetic run in fifty ended in another state."}, "notes": ["The moments are spins alone, and a site's is that within a sphere whose radius is about 0.4 of its atom's shortest bond.", "A label such as Ag3 counts that element's sites, in the structure's order.", "The values with spin–orbit coupling rest on a further run, with no atom moved and the spins started along c. All the others leave it out.", "Without a U, r²SCAN+rVV10 can turn an insulating oxide or halide with moments into a metal.", "r²SCAN+rVV10 can give a metal moments that are too large, or that the real one lacks, and can choose the wrong order."], "caution": "Some of these results are doubtful; see the notes after them.", "values": {"magnetic_order": "antiferromagnetic", "kind_of_order_is_decided_in_this_method": false, "net_moment_μB_per_formula_unit": 0.0, "site_moments_μB": {"Ag3": [0.34, -0.34], "Ag4": [0.37, -0.37], "Cl1": [0.11, -0.11], "Cl3": [0.12, -0.12], "Cl4": [0.23, -0.23]}, "with_spin_orbit": {"sizes_of_spin_moments_μB": {"Ag": {"from": 0.0, "to": 0.37}, "Cl": {"from": 0.0, "to": 0.23}}}, "without_it_on_the_same_k_points": {"sizes_of_spin_moments_μB": {"Ag": {"from": 0.0, "to": 0.37}, "Cl": {"from": 0.0, "to": 0.23}}}, "list_of_orders": [{"order": "the ground state's order (spins opposed in none of the Ag3–Ag4 pairs at 3.82 Å, none at 6.68 Å and all at 6.70 Å)", "energy_meV_per_magnetic_atom": -1.3}, {"order": "parallel spins", "energy_meV_per_magnetic_atom": 0}, {"order": "spins opposed in none of the Ag3–Ag4 pairs at 3.82 Å, all at 6.68 Å and none at 6.70 Å", "energy_meV_per_magnetic_atom": 0.4}, {"order": "spins opposed in all of the Ag3–Ag4 pairs at 3.82 Å, none at 6.68 Å and none at 6.70 Å", "energy_meV_per_magnetic_atom": 9.2}]}, "structure": {"cell": {"a": 7.585, "b": 7.643, "c": 7.613, "alpha": 93.45, "beta": 118.29, "gamma": 117.98}, "sites": [["Ag", "1a", 0, 0, 0], ["Ag", "1c", 0, 0.5, 0], ["Ag", "1d", 0.5, 0, 0], ["Ag", "1e", 0.5, 0.5, 0], ["Hg", "1b", 0, 0, 0.5], ["Cl", "2i", 0.047, 0.7588, 0.7831], ["Cl", "2i", 0.0457, 0.7935, 0.2946], ["Cl", "2i", 0.4729, 0.7012, 0.2405], ["Cl", "2i", 0.491, 0.2581, 0.2064]], "relaxed_in": "r²SCAN+rVV10", "starting_structure": "a calculated one from the Alexandria database"}, "ground_state": {"method": "r²SCAN+rVV10", "program": "dft", "energy_above_hull_meV_per_atom": 45}, "notes_on_the_results": {"notes": ["By their coarse meshes of k-points, the list's energies can be several meV off.", "The crystal's strongest bonds, judged by their lengths, formed layers before its relaxation, and now form a three-dimensional network.", "The magnetic order is undecided, since the lowest states are too close to rank with confidence. One of them has a net moment of 2.0 μB per formula unit, and the values are for another. Spins are parallel out to 6.68 Å, and opposed in all of the Ag3–Ag4 pairs at 6.70 Å and in all of the Ag3–Ag3 pairs at 7.58 Å. The spins form alternating (1 0 −1) layers, 6.3 Å apart.", "This is the lowest state found from 16 collinear starts. The list's distances and energies, per magnetic atom, are from rougher runs with fewer k-points, on the structure relaxed from parallel spins. With the full k-points, and relaxed only where that promised a gain, this state lies 1.8 meV per magnetic atom below parallel spins. Relaxing this order promised next to no gain, so its structure is the one to which the parallel start relaxed. The list leaves out further states, from +13.3 up. The atoms that count as magnetic here are half of the Ag."]}}